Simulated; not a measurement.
{"formula": "SrMn2As2", "space_group": "P-3m1", "property": "relaxed structure and ground state", "method": {"name": "r²SCAN", "program": "VASP 6.6.1", "in_general": "The crystal is relaxed with density functional theory in VASP, a plane-wave PAW code, using r²SCAN, a meta-GGA functional, with spin. DFT starts from a learned potential's guess (PET-MAD or PET-OMat) where that lies near the starting structure, and from the starting structure too where the guess goes far. A few collinear magnetic orders are tried wherever a moment survives, and the relaxation keeps the starting symmetry unless such an order lowers it. All this is at 0 K, for perfectly ordered crystals, without zero-point energy, spin–orbit coupling, a Hubbard U or long-range dispersion forces. VASP gives the energies, forces and stresses, and our own optimiser moves the atoms and the cell, with the stress corrected for the finite cutoff."}, "caution": "Some of these results are doubtful; see the notes after them.", "structure": {"cell": {"a": 4.293, "c": 7.278}, "sites": [["Sr", "1a", 0, 0, 0], ["Mn", "2d", "1/3", "2/3", 0.383], ["As", "2d", "1/3", "2/3", 0.7291]], "relaxed_in": "r²SCAN", "starting_structure": "a calculated one from the Materials Project", "before_relaxation": {"space_group": "P-3m1", "cell": {"a": 4.076, "c": 7.351}, "sites": [["Sr", "1a", 0, 0, 0], ["Mn", "2d", "1/3", "2/3", 0.3877], ["As", "2d", "1/3", "2/3", 0.718]]}}, "values": {"volume_Å3_per_atom": 23.23, "density_g_per_cm3": 4.97, "formation_energy_eV_per_atom": -0.933, "cohesive_energy_eV_per_atom": 3.73, "band_gap_eV": 0.41, "least_direct_gap_eV": 1.36, "magnetic_order": "antiferromagnetic", "net_spin_moment_μB_per_formula_unit": 0.0, "largest_atomic_spin_moment_μB": 4.08}, "notes_on_the_results": {"notes": ["Relaxed SrMn₂As₂: space group P-3m1, 5 atoms in the primitive cell, 23.23 Å³ per atom, 4.97 g/cm³", "Neighbours: Sr has 6 As at 3.17 Å [SrAs₆ octahedron, angles 85 to 95°]. Mn has 4 As (1 at 2.52 and 3 at 2.61 Å) and 3 Mn at 3.01 Å [MnAs₄ tetrahedron]. As has 4 Mn (1 at 2.52 and 3 at 2.61 Å) and 3 Sr at 3.17 Å. The shortest Sr–Mn distance is 3.73 Å.", "Formation energy: −0.933 eV per atom, from fcc Sr (space group Fm-3m, ferromagnetic in r²SCAN, unlike the real metal; the moments lower it by about 8 meV per atom), antiferromagnetic δ-Mn (space group Im-3m, lower in r²SCAN than its usual form) and black As (space group Cmce, not its usual form).", "Magnetism: antiferromagnetic, with no net moment. Spins are opposed in all of the Mn–Mn pairs at 3.01 Å and in none at 4.29 Å. The spins form alternating (001) layers, 1.7 to 5.6 Å apart. The moments within atomic spheres, whose radii are about 0.4 of each atom's shortest bond and so grow with it, are Mn ±4.08 μB.", "This is the lowest state found from ten collinear starts. On the structure relaxed from parallel spins, rougher runs with fewer k-points give the states these energies in meV per Mn, by the share of Mn–Mn pairs that are opposed: this order (all at 3.13 Å, all at 5.36 Å and all at 6.04 Å), −261; 2/3 at 3.13 Å, 1/3 at 5.36 Å and 1/3 at 6.04 Å, −253; all at 3.13 Å, all at 5.36 Å and none at 6.04 Å, −251; 2/3 at 3.13 Å, 1/3 at 5.36 Å and 2/3 at 6.04 Å, −251; parallel, 0. With each relaxed and with the full k-points, this state lies 302 meV per Mn below parallel spins. The list leaves out further states, from −248 up. In the list, the state at 0 is a metal.", "By our own fit to the orders' energies, the couplings compete. So a non-collinear order, which this search leaves out, may be lower.", "Band gap (r²SCAN): 0.41 eV, indirect, from Γ to M. The least direct gap is 1.36 eV, at a point near k = (0.1, 0.01, 0.01). Here k is in the reciprocal axes of the conventional cell."], "on_the_method": {"caveats": ["By our own fit to the orders' energies, the couplings compete. So a non-collinear order, which this search leaves out, may be lower."]}}, "run_times": {"this_calculation": ["The learned potential PET-OMat, first guess at the structure, which DFT may not use (5 atoms): 8 s on 4 vCPUs (Intel Xeon).", "VASP, r²SCAN single point, 7 runs (spin-polarised): from 81 s (5 atoms, 75 k-points, light settings) to 7.4 min (10 atoms, 144 k-points, light settings) on 4 vCPUs, summing to 28 min.", "VASP, r²SCAN single point, 7 runs (spin-polarised): from 4.6 min (10 atoms, 144 k-points, light settings) to 24 min (20 atoms, 72 k-points, light settings) on 16 vCPUs, summing to 71 min.", "The learned potential PET-OMat, finite-difference Hessian to precondition DFT's relaxation, 3 runs (5 atoms): 12 s each on 4 vCPUs (AMD EPYC), summing to 36 s.", "VASP, r²SCAN relaxation, 3 runs (5 atoms, spin-polarised): from 7.5 min (108 k-points, 5 steps) to 13 min (243 k-points, 6 steps) on 16 vCPUs (AMD EPYC), summing to 28 min.", "VASP, r²SCAN single point with band energies (5 atoms, 196 k-points, bands at 216 k-points, spin-polarised): 10 min on 16 vCPUs (AMD EPYC).", "Together these used 31 vCPU-hours."]}}